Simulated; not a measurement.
{"formula": "C18H17N3S2", "space_group": "P2_1", "property": "Bader charges", "method": {"name": "r²SCAN+rVV10, with Bader's analysis of the density", "program": "our DFT code", "known_error": "In our tests on over 100 crystals, our DFT code's and VASP's mean charges of an element differed by 0.01 e in the median, and by about 0.3 e at most, in perchlorates, where our DFT code's match a calculation with all the electrons."}, "notes": ["Sites are numbered by element in the order of the structure's list, and are given only where an element's atoms differ by 0.05 e or more.", "A Bader charge is not an oxidation state: in a salt it's usually smaller, and in an alloy it also counts how the atoms share the space.", "Our own script averages the atoms' charges, and gives any maximum of the density on a bond between two like atoms of a non-metal or metalloid to those atoms.", "The remaining notes are on the crystal's structure and ground state.", "In a crystal of molecules, the gap in r²SCAN+rVV10 was typically 35 to 45% narrower than by G₀W₀ in our tests."], "structure": {"cell": {"a": 10.568, "b": 6.028, "c": 13.355, "beta": 112.44}, "sites": [["C", "2a", 0.0168, 0, 0.1242], ["C", "2a", 0.0299, 0.6248, 0.1892], ["C", "2a", 0.0888, 0.8332, 0.1952], ["C", "2a", 0.1054, 0.0346, 0.5558], ["C", "2a", 0.1004, 0.0837, 0.8882], ["C", "2a", 0.1128, 0.4581, 0.9532], ["C", "2a", 0.1334, 0.0321, 0.4612], ["C", "2a", 0.156, 0.2016, 0.6324], ["C", "2a", 0.1729, 0.2496, 0.96], ["C", "2a", 0.2133, 0.1948, 0.4406], ["C", "2a", 0.2323, 0.3677, 0.6098], ["C", "2a", 0.2633, 0.3673, 0.5156], ["C", "2a", 0.2696, 0.6261, 0.766], ["C", "2a", 0.3134, 0.2028, 0.0426], ["C", "2a", 0.3402, 0.5669, 0.52], ["C", "2a", 0.3493, 0.6772, 0.614], ["C", "2a", 0.392, 0.6511, 0.4439], ["C", "2a", 0.4184, 0.5367, 0.1957], ["H", "2a", 0.0434, 0.9034, 0.5691], ["H", "2a", 0.0622, 0.1626, 0.1281], ["H", "2a", 0.0861, 0.4947, 0.2444], ["H", "2a", 0.0929, 0.8981, 0.4038], ["H", "2a", 0.135, 0.2044, 0.7057], ["H", "2a", 0.1464, 0.9208, 0.8936], ["H", "2a", 0.1671, 0.5874, 0.0098], ["H", "2a", 0.1905, 0.8655, 0.2548], ["H", "2a", 0.1606, 0.6357, 0.7512], ["H", "2a", 0.2353, 0.1916, 0.3678], ["H", "2a", 0.3167, 0.7883, 0.7907], ["H", "2a", 0.3187, 0.5063, 0.8305], ["H", "2a", 0.3386, 0.0267, 0.046], ["H", "2a", 0.3923, 0.296, 0.026], ["H", "2a", 0.3931, 0.8371, 0.6433], ["H", "2a", 0.442, 0.8135, 0.46], ["H", "2a", 0.4801, 0.7855, 0.3072], ["N", "2a", 0.2866, 0.5589, 0.6678], ["N", "2a", 0.3802, 0.5385, 0.3581], ["N", "2a", 0.4316, 0.6356, 0.2896], ["S", "2a", 0.3332, 0.2796, 0.1788], ["S", "2a", 0.4827, 0.6515, 0.1121]], "relaxed_in": "r²SCAN+rVV10", "starting_structure": "a measured one from the Crystallography Open Database"}, "values": {"mean_charges_e": {"C": 0.07, "H": 0.09, "N": -1.01, "S": 0.1}, "charges_of_unlike_sites_e": {"C1": -0.05, "C2": -0.05, "C3": -0.05, "C4": -0.04, "C5": -0.05, "C6": -0.04, "C7": -0.04, "C8": -0.02, "C9": -0.02, "C10": -0.04, "C11": 0.36, "C12": -0.03, "C13": 0.33, "C14": -0.13, "C15": 0.01, "C16": 0.44, "C17": 0.63, "C18": 0.06, "H1": 0.06, "H2": 0.06, "H3": 0.06, "H4": 0.05, "H5": 0.08, "H6": 0.04, "H7": 0.05, "H8": 0.04, "H9": 0.05, "H10": 0.07, "H11": 0.07, "H12": 0.07, "H13": 0.09, "H14": 0.11, "H15": 0.12, "H16": 0.07, "H17": 0.45, "N1": -1.35, "N2": -0.8, "N3": -0.87, "S1": 0.15, "S2": 0.06}, "mean_basin_volumes_Å3": {"C": 10.6, "H": 6.3, "N": 12.4, "S": 28.6}}, "ground_state": {"method": "r²SCAN+rVV10", "program": "our DFT code", "energy_above_hull_meV_per_atom": 206, "magnetic_order": "none"}, "run_times": {"this_property": ["Our DFT code, r²SCAN+rVV10 single point with Bader charges (80 atoms, 50 k-points): 58 s on 16 vCPUs (AMD EPYC)."]}}